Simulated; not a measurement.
{"step": "Cu(hfac)(cod)* → Cu(CF3C(O)CC(CF3)O)(cod)* + H*", "abbreviations": {"cod": "1,5-cyclooctadiene, C8H12", "hfac": "hexafluoroacetylacetonate, C5HO2F6"}, "face": "θ-CuAl₂(101)", "about": "Part of a network of reactions for the thermal atomic layer deposition of CuAl2 on itself. The slab was cut from the crystal at rev-vdW-DF2's lattice (a = 6.044, c = 4.870 Å), and is 6.3 Å thick, with its lowest 42% of atoms held and Al and Cu outermost. In rev-vdW-DF2 its surface energy is 20% above that of the lowest face that was tried, (001), at chemical potentials midway between those of the film's equilibria with its two neighbouring solids. In rev-vdW-DF2's tests of this slab with Cl, CO and an adatom, a finer k-mesh than the energies' moved an energy of adsorption by up to 0.03 eV (2.5%), a wider cell (where the site was the same) by 0.01 eV (1.1%), and more held layers by 0.11 eV (10.4%), where the percentages are of those energies' mean size. By rev-vdW-DF2's static energies this ending would take up more Al even at the film's Al-poor limit, so a lone fragment here binds to a face that would probably be partly covered. The film is taken to be this form of the crystal, though it may grow in another, or be amorphous.", "method": "Plane-wave PAW DFT in our DFT code. rev-vdW-DF2 made the structures and vibrations, from starts that learned potentials proposed, and r²SCAN+rVV10, optB88-vdW and RPBE are single points on those structures. optB88-vdW is close kin to rev-vdW-DF2, so their agreement shows little, and RPBE has no dispersion, so it binds large fragments too weakly. A star marks what is adsorbed. Each fragment is alone in its cell on a clean face, where a film that grows is crowded and rough. Energies are electronic, with no zero-point energy unless they say so. The slab is Al64Cu32, with its lowest 40 atoms held, in a cell of 1.88 nm² by 25 Å, with a dipole correction. Its k-mesh is 2×2 shifted for structures and 2×2 shifted for energies, which are extrapolated from a Gaussian smearing of 0.2 eV. Each energy had a search for lower electronic states. rev-vdW-DF2's also tested for a magnet, and the other methods have spin only where it found one. Wavenumbers are with the slab held still, so by the reduced mass the stretch of a bond to one of its atoms is too low, by up to about half where that atom is much the lighter. Reactants and products are each at their lowest found, and apart, from runs that aren't among those timed here. For a metal complex that any cycle doses, a whole silane, H2, O2, O3 and N2O, that is only among the forms in which it lands from the gas. Free molecules and solids were relaxed in rev-vdW-DF2 too, in cells and meshes of their own, and each method has one cutoff for them and the slab. Atoms count as bonded within 1.22 times the sum of their covalent radii plus 0.1 Å, and hollows of different stacking aren't told apart.", "search": "The learned potential PET-MAD began 18 scans and 40 guesses with the bonds half made, and refined the lowest, which it also tried at 24 other places. Another learned potential climbed from 32 copies of the lowest tops. DFT tried 3 of the lowest paths, and a lower one may exist. Moves between sites and conformers are taken to be faster than the step. One calculator jumped between all these structures, which is the likely cause of any warning on its trajectory's energy.", "known_errors": ["Against 15 barriers of small molecules on Ru, Rh, Ir and NiAl, derived from measurements (three are those of functionals that match molecular beams, one of them RPBE), the mean absolute error was 0.41 eV (46% of the mean size) in rev-vdW-DF2, 0.50 (55%) in r²SCAN+rVV10, 0.35 (39%) in optB88-vdW and 0.16 (18%) in RPBE. On average rev-vdW-DF2 put the 7 from the gas 0.56 eV (77%) too low, the 5 splittings on the surface 0.29 eV (31%) too low and the 3 recombinations 0.28 eV (22%) too high. In rev-vdW-DF2, 29 differences between them of over 0.2 eV (0.87 on average) were 58% off, and 86% had the right sign. So rev-vdW-DF2 missed our pass mark (0.2 eV and 25%, with differences under 50% off and 85% right in sign). RPBE met it. Trends between faces are barely tested. No measured case had a halogen, a precursor or a large ligand, or was on Mo or a silicide.", "In all 26 whole reactions that were checked against tabulated enthalpies (of metal halides, carbonyls and RuO₄), all four methods put the way from the gaseous precursor to the film too far uphill, by a mean 1.6 to 1.9 eV a molecule (47% to 57% of the mean size). Their spread doesn't show this error, and how it's shared among the steps is unknown.", "A random 162 steps were searched again on PET-MAD alone, about three times as hard and from another seed. In rev-vdW-DF2 its top was over 0.1 eV lower (about 14% of a typical barrier) in 24, and that much higher in 11. Only 10 of the lower ones were converged saddles that lead to the products, and those were at most 0.5 eV lower.", "As a test of the program alone, VASP made r²SCAN+rVV10 single points on the same structures for 1099 steps of smaller fragments without spin. Its barriers differed from our DFT code's by a mean 0.004 eV (0.6% of their mean size), and by at most 0.03."], "outcome": "The top is a saddle that was converged on DFT's forces, with a negative curvature along its mode. DFT relaxations from its two sides gave the structures before and after it. Those could stop at 0.05 eV/Å, so either may be a shelf and no true minimum.", "top_above_the_reactants_eV": {"rev-vdW-DF2": 2.06, "r²SCAN+rVV10": 2.24, "optB88-vdW": 2.14, "RPBE": 1.76, "range": "0.48 eV, 23% of their mean size (0.18 eV without RPBE)"}, "top_above_the_free_molecule_eV": {"rev-vdW-DF2": -0.48, "r²SCAN+rVV10": -0.62, "optB88-vdW": -0.72, "RPBE": 1.56, "range": "2.28 eV, 270% of their mean size (0.24 eV without RPBE)", "signs": "differ, but only by RPBE's"}, "reaction_energy_eV": {"rev-vdW-DF2": 0.87, "r²SCAN+rVV10": 0.85, "optB88-vdW": 0.95, "RPBE": 0.7, "range": "0.25 eV, 30% of their mean size (0.10 eV without RPBE)", "signs": "agree"}, "rates": {"about": "By transition-state theory, at kT/h over the highest in free energy of the top and the two sides, with no tunnelling, diffusion or count of equivalent paths. Where two fragments meet, a constant is per site, and is to be multiplied by both coverages. The adsorbate's atoms vibrate harmonically on a rigid slab, with imaginary modes and those under 50 cm⁻¹ raised to that, which understates the entropy of what is loosely bound.", "°C": [200, 300, 400], "forward": {"rev-vdW-DF2_zero_point_change_to_the_top_eV": -0.21, "rev-vdW-DF2_prefactor_over_the_top_at_300_°C_per_s": "9.9e+13", "log10_rate_constant_per_s": {"rev-vdW-DF2": [-5.9, -2.3, 0.2], "r²SCAN+rVV10": [-7.8, -3.9, -1.1], "optB88-vdW": [-6.8, -3.1, -0.4], "RPBE": [-2.6, 0.4, 2.5], "range": [5.2, 4.3, 3.6], "range_without_RPBE": [1.9, 1.6, 1.3]}}, "backward": {"rev-vdW-DF2_zero_point_change_to_the_top_eV": -0.03, "rev-vdW-DF2_prefactor_over_the_top_at_300_°C_per_s": "3.6e+13", "log10_rate_constant_per_s": {"rev-vdW-DF2": [1.2, 3.4, 4.9], "r²SCAN+rVV10": [-0.9, 1.7, 3.5], "optB88-vdW": [1.2, 3.4, 4.9], "RPBE": [2.6, 4.6, 6.0], "range": [3.5, 2.9, 2.5], "range_without_RPBE": [2.1, 1.7, 1.4]}}, "from_the_gas": {"about": "Of an ideal gas that is trapped at every collision, and then either leaves or takes this step, on 15 sites a nm².", "collisions_per_site_and_s_at_10_Pa": [4100.0, 3800.0, 3500.0], "log10_chance_per_collision": {"rev-vdW-DF2": [0.0, -0.1, -0.5], "r²SCAN+rVV10": [0.0, 0.0, -0.1], "optB88-vdW": [0.0, 0.0, 0.0], "RPBE": [-20.3, -17.6, -15.6], "range": [20.3, 17.6, 15.6], "range_without_RPBE": [0.0, 0.1, 0.5]}}}, "in_rev-vdW-DF2": {"apart": {"Cu(hfac)(cod)*": "Cu to 1 Al; O to 2 Al; O to 1 Al", "Cu(CF3C(O)CC(CF3)O)(cod)*": "Cu to 4 Al and 1 Cu; O to 1 Al (×2); C to 1 Al; C to 1 Cu", "H*": "H to 1 Al and 1 Cu"}, "along_the_path": {"before": {"eV_against_the_top_on_the_structures_mesh": -0.91, "parting_C24–H25_Å": 1.1, "bonded": "Cu to 1 Al and 1 Cu; O to 1 Al; C to 1 Al; O to 1 Cu"}, "top": {"eV_against_the_top_on_the_structures_mesh": 0.0, "parting_C24–H25_Å": 1.57, "bonded": "Cu to 2 Al and 1 Cu; O to 1 Al; C to 1 Al; H to 1 Al"}, "after": {"eV_against_the_top_on_the_structures_mesh": -0.5, "parting_C24–H25_Å": 2.75, "bonded": "Cu to 2 Al and 1 Cu; O to 1 Al; C to 1 Al; H to 1 Al"}}, "at_the_top": {"bonds_to_the_slab_Å": {"Cu1–Al(s)": [2.5, 2.75], "Cu1–Cu(s)": [2.51], "O22–Al(s)": [1.8], "C24–Al(s)": [2.16], "H25–Al(s)": [1.84]}, "own_bonds_Å": {"C2–C4": 1.34, "C4–C6": 1.5, "C6–C9": 1.54, "Cu1–C12": 2.24, "C9–C12": 1.5, "Cu1–C14": 2.2, "C12–C14": 1.37, "C14–C16": 1.51, "C2–C19": 1.5, "C16–C19": 1.55, "O22–C23": 1.35, "C23–C24": 1.38, "C24–C26": 1.44, "Cu1–O27": 2.11, "C26–O27": 1.25, "C26–C28": 1.55, "C28–F29": 1.35, "C28–F30": 1.35, "C28–F31": 1.35, "C23–C32": 1.51, "C32–F33": 1.36, "C32–F34": 1.37, "C32–F35": 1.35}, "bader_charge_e": -1.91, "bader_charges_e": {"Cu1": 0.16, "C2": -0.05, "C4": -0.06, "C6": 0.05, "C9": 0.04, "C12": -0.1, "C14": -0.09, "C16": 0.05, "C19": 0.05, "O22": -1.34, "C23": 0.61, "C24": -0.5, "C26": 0.88, "O27": -1.1, "C28": 1.76, "F29": -0.64, "F30": -0.62, "F31": -0.63, "C32": 1.7, "F33": -0.63, "F34": -0.62, "F35": -0.62}, "work_function_eV": {"clean": 4.58, "with_it": 4.42}, "d_band_centre_of_the_bonded_atoms_when_clean_eV": -3.3, "largest_move_of_a_slab_atom_Å": 1.06, "wavenumbers_cm-1": "957i 28 37 39 44 52 54 60 62 66 71 80 95 98 107 118 134 152 163 169 173 202 224 254 261 263 286 294 316 319 357 396 423 462 468 479 486 501 507 536 589 606 635 644 661 683 713 717 740 742 749 797 815 839 855 856 892 954 969 972 982 986 1008 1021 1056 1064 1071 1081 1095 1120 1144 1155 1171 1183 1186 1225 1229 1246 1258 1294 1304 1330 1341 1372 1381 1397 1425 1437 1463 1475 1539 1551 1639 2882 2906 2917 2951 2955 2967 2986 2997 3018 3021 3034 3046", "structure_Å": "Cu1 0.00 0.00 1.70; C2 -1.77 -1.01 3.78; H3 -2.64 -0.48 3.38; C4 -1.49 -2.23 3.29; H5 -2.14 -2.63 2.50; C6 -0.35 -3.09 3.74; H7 -0.63 -4.15 3.62; H8 -0.16 -2.94 4.81; C9 0.94 -2.86 2.93; H10 1.78 -3.39 3.43; H11 0.84 -3.36 1.95; C12 1.40 -1.45 2.69; H13 2.16 -1.36 1.90; C14 1.22 -0.36 3.50; H15 1.85 0.51 3.29; C16 0.53 -0.36 4.85; H17 0.90 0.50 5.42; H18 0.87 -1.25 5.39; C19 -1.03 -0.29 4.87; H20 -1.33 0.76 4.85; H21 -1.36 -0.67 5.86; O22 3.05 3.86 1.34; C23 2.05 3.56 2.19; C24 0.83 3.06 1.80; H25 1.02 1.64 1.16; C26 -0.32 2.77 2.61; O27 -0.89 1.66 2.67; C28 -1.08 3.90 3.36; F29 -0.45 5.09 3.29; F30 -1.21 3.57 4.66; F31 -2.32 4.05 2.85; C32 2.57 3.44 3.60; F33 1.59 3.11 4.48; F34 3.54 2.47 3.70; F35 3.14 4.59 4.03; Al(s) 1.37 0.92 -0.50; Cu(s) -1.21 0.75 -0.36; Al(s) -0.70 -1.63 -0.06; Al(s) 3.43 5.00 0.00; Al(s) -0.14 3.62 -0.04"}}, "notes": ["Whatever has over nine atoms other than H is in a wider cell than the rest. Each energy is taken against its own cell's clean slab."], "doubts": ["Some of these results are doubtful; see the notes after them."], "notes_on_the_results": {"doubts": ["The top moves an atom of the slab by 1.06 Å, so it doesn't simply lie on the face as that was cut.", "On PET-MAD the molecule broke as it landed in 14 of 112 tries, so it probably also has a faster way to split than this one."]}, "run_times": ["a search for a fragment's poses with the learned potential PET-MAD (131 atoms): 1,926 s on 16 vCPUs (AMD EPYC).", "a search for a step's saddles with the learned potential PET-MAD (131 atoms): 2,385 s on 16 vCPUs (Intel Xeon).", "rev-vdW-DF2 search for a saddle and its ends in our DFT code, with the learned potential PET-MAD choosing the steps, 2 runs (131 atoms): 1,295 to 1,605 s each on 16 vCPUs (AMD EPYC, Intel Xeon).", "rev-vdW-DF2 relaxation of a slab in our DFT code (96 atoms): 142 s on 16 vCPUs (Intel Xeon).", "rev-vdW-DF2 single point on a slab in our DFT code, with a search for lower electronic states, 3 runs (96 to 131 atoms): 40 to 200 s each on 16 vCPUs (AMD EPYC, Intel Xeon).", "r²SCAN+rVV10 single point on a slab in our DFT code, with a search for lower electronic states, 2 runs (96 to 131 atoms): 111 to 136 s each on 16 vCPUs (AMD EPYC, Intel Xeon).", "optB88-vdW single point on a slab in our DFT code, with a search for lower electronic states, 2 runs (96 to 131 atoms): 31 to 83 s each on 16 vCPUs (AMD EPYC, Intel Xeon).", "RPBE single point on a slab in our DFT code, with a search for lower electronic states, 2 runs (96 to 131 atoms): 27 to 32 s each on 16 vCPUs (AMD EPYC).", "searches for saddles and their ends with a learned potential, and not DFT (131 atoms): 35 s on one shared H100.", "rev-vdW-DF2 force constants of an adsorbate by finite differences in our DFT code, 6 runs (131 atoms): 797 to 3,284 s each on 16 vCPUs (AMD EPYC, Intel Xeon)."]}